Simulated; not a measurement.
{"material": "amorphous B₀.₆Si₀.₄O₁.₇ on monolayer MoS₂", "family": "amorphous insulators on monolayer channels", "design": {"channel": "MoS2", "host": "B", "guest": "Si", "share": 0.4, "nitrogen": 0}, "what": "one periodic stack of amorphous B₀.₆Si₀.₄O₁.₇ and monolayer MoS₂, with two interfaces", "formula": "Mo12B30H8O89S24Si20", "method": "A stack is periodic, with one perfect trigonal prismatic sheet of 12 formula units between the two faces of a film of the insulator. The film was melted and quenched alone by the learned potential PET-MAD, with every mass set to 25 u, and four hydrogens on each face, which extra anions balance (two H₂O in an oxide). Restraints kept it within 21 Å, the anions apart, and each hydrogen on an anion near its face. That potential, with D3's dispersion, laid the sheet on the film and set the stack's height. Then r²SCAN+rVV10 relaxed its atoms for up to about eight steps at Γ, and r²SCAN at one other k-point lined up the sheet and the film's middle by the potentials at their atoms. The insulator's edges are medians over 6 cells of the glass alone, which PET-MAD quenched and r²SCAN relaxed. They are from PBE0 with 1/ε∞ of exact exchange, in one snapshot of PET-MAD's zero-point and 300 K vibrations. The sheet is cut from the 2H crystal, as r²SCAN+rVV10 relaxes that. Its edges are the free sheet's in HSE06, each moved as spin–orbit coupling moves r²SCAN's. The code is our DFT code, but for the crystal, the spin–orbit shifts and the glass's ε∞, which are VASP's. VASP is version 6.6.1, in our patched build r9 for the channel, and its unpatched build for the permittivity. Stacks and cells of the glass are tested by their structures, with limits of our own, and those that fail are left out of the means. A stack fails if its film flew apart in the melt, if its film is polarised, if it holds a molecule of N₂, or if it partly crystallised. A cell of the glass fails for either of the last two reasons, and also counts as partly crystallised if neighbouring cations' bond-order vectors q₆ overlap by over 0.5 on average. One with a bond between two anions is also run in r²SCAN on 2×2×2 k-points, and fails unless it has a gap of at least 0.5 eV there. Any that fail several tests are counted under only one. The method's own check against measurements was made without these tests. A film counts as polarised if its ions' formal charges, such as −2 for O, add up to a dipole of over 15 e Å, or if its potential varies by over 1 eV with depth. That potential is r²SCAN's at the atoms, less the bulk glass's, averaged over each of six layers 3 Å deep, and without the part that the two surfaces share in the median of this design's films.", "check_against_measurements": {"summary": "This method failed its check, against 20 barriers for holes by photoemission on MoS₂ and WS₂ of one or more layers. A change of insulator was 1.31 eV off (root mean square), where 0.5 was allowed and predicting no change gives 1.28. The values were 1.0 eV off, and the worst, one each of TiO₂ and ZnO, 2.5 eV. Three changes of channel on silica were 0.95 eV off, against 0.57. Six conduction edges by internal photoemission were from 0.4 eV too low to 1.4 eV too high. These figures are from before hydrogen was tethered to the anions in the melt. The channel's gap, which the barrier for electrons subtracts, is unchecked, as are the density, the permittivity and the bonds.", "properties": {}}, "caveats": ["A stack has a gap if r²SCAN gives it over 0.3 eV at its one k-point. The others are averaged in, and the mean is unsound if they are the majority.", "By our own rule, a cell is partly crystallised if its cations' strongest Bragg peak is over half a perfect crystal's. Glassy ones have 0.15 to 0.4 of it, and some lie between.", "The hybrid's gaps of these glasses can miss those of real films by about 2 eV either way. Silica's is 9.9 eV against a measured 8.9 (Afanas'ev and Stesmans, 2000).", "The quick quench leaves defects in some films, such as molecules of water, or silicon with under four anions."], "caution": "Some of these results are doubtful; see the notes after them.", "this_stack": {"electron_barrier_ev": 3.559, "hole_barrier_ev": 4.843, "r2scan_gap_at_one_k_point_ev": 2.123}, "mean_of_all_stacks": {"electron_barrier_ev": 3.651, "hole_barrier_ev": 4.749, "percent_with_a_gap": 100.0}, "stacks_in_the_mean": "10 of 16", "partly_crystallised": false, "strongest_bragg_peak_of_the_cations": 0.173, "closest_pair_across_without_hydrogen": {"atoms": "S–O", "angstrom": 3.0}, "hydrogens_on_no_anion": 0, "oxygens_with_two_or_more_hydrogens": 1, "silicons_with_under_four_anions": 0, "quench_ps": 14.4, "structure_from_learned_potential": {"lattice_angstrom": [[11.0, 0.0, 0.0], [-5.5, 9.526, 0.0], [0.0, 0.0, 26.778]], "sites_fractional": [["Mo", 0.1583, 0.6679, 0.0538], ["S", 0.8244, 0.3347, 0.9953], ["S", 0.8264, 0.3367, 0.1115], ["Mo", 0.3253, 0.0018, 0.0546], ["S", 0.9923, 0.6676, 0.995], ["S", 0.9906, 0.6683, 0.111], ["Mo", 0.1584, 0.1686, 0.0536], ["S", 0.8249, 0.8351, 0.995], ["S", 0.8268, 0.8367, 0.1109], ["Mo", 0.3248, 0.5019, 0.0538], ["S", 0.9924, 0.1693, 0.995], ["S", 0.9914, 0.17, 0.1111], ["Mo", 0.4913, 0.8346, 0.0543], ["S", 0.1594, 0.5027, 0.9957], ["S", 0.1571, 0.5004, 0.1114], ["Mo", 0.4918, 0.335, 0.0541], ["S", 0.1605, 0.0026, 0.9955], ["S", 0.1575, 0.0008, 0.1113], ["Mo", 0.6583, 0.6682, 0.0535], ["S", 0.3257, 0.3358, 0.9957], ["S", 0.3245, 0.3354, 0.112], ["Mo", 0.8258, 0.0027, 0.0531], ["S", 0.4911, 0.6686, 0.9958], ["S", 0.4918, 0.6677, 0.112], ["Mo", 0.6584, 0.169, 0.054], ["S", 0.3255, 0.8367, 0.9968], ["S", 0.3244, 0.8345, 0.1126], ["Mo", 0.825, 0.5013, 0.0531], ["S", 0.4902, 0.1673, 0.9966], ["S", 0.4923, 0.1694, 0.1127], ["Mo", 0.9924, 0.835, 0.0528], ["S", 0.6577, 0.501, 0.9955], ["S", 0.6598, 0.503, 0.1117], ["Mo", 0.9917, 0.3357, 0.053], ["S", 0.657, 0.0016, 0.9958], ["S", 0.6597, 0.0025, 0.1118], ["O", 0.9125, 0.0937, 0.547], ["O", 0.8337, 0.2538, 0.6019], ["B", 0.5971, 0.6332, 0.8389], ["B", 0.1574, 0.1378, 0.8549], ["O", 0.3526, 0.5058, 0.6912], ["B", 0.9602, 0.6416, 0.3357], ["O", 0.4225, 0.5792, 0.4161], ["O", 0.399, 0.4162, 0.7627], ["O", 0.9286, 0.8045, 0.5638], ["O", 0.2126, 0.6035, 0.6398], ["Si", 0.3439, 0.5716, 0.6386], ["B", 0.9875, 0.0716, 0.6708], ["B", 0.7955, 0.1766, 0.8065], ["O", 0.3186, 0.4641, 0.5938], ["B", 0.455, 0.4819, 0.2932], ["Si", 0.4121, 0.3721, 0.8193], ["O", 0.723, 0.6376, 0.8426], ["O", 0.479, 0.5134, 0.8535], ["O", 0.3498, 0.7675, 0.8911], ["O", 0.715, 0.2735, 0.6869], ["O", 0.4847, 0.8119, 0.2323], ["Si", 0.3681, 0.6632, 0.2566], ["O", 0.7385, 0.3999, 0.2325], ["O", 0.3058, 0.2487, 0.2574], ["O", 0.2766, 0.0223, 0.2361], ["B", 0.566, 0.3259, 0.4221], ["O", 0.4814, 0.2182, 0.453], ["B", 0.2001, 0.2503, 0.4684], ["O", 0.3508, 0.6848, 0.4758], ["O", 0.5249, 0.4101, 0.3996], ["O", 0.4427, 0.5688, 0.2597], ["O", 0.4984, 0.1137, 0.6329], ["Si", 0.2494, 0.6446, 0.8523], ["B", 0.876, 0.4365, 0.2371], ["B", 0.8361, 0.5744, 0.6299], ["O", 0.0263, 0.1187, 0.8636], ["O", 0.5907, 0.743, 0.817], ["O", 0.5694, 0.4653, 0.2856], ["B", 0.4828, 0.778, 0.4933], ["O", 0.0837, 0.0265, 0.2922], ["O", 0.1769, 0.4911, 0.8786], ["O", 0.8841, 0.0762, 0.6453], ["O", 0.53, 0.7511, 0.5366], ["Si", 0.3893, 0.1182, 0.5938], ["O", 0.8768, 0.7079, 0.6444], ["Si", 0.6025, 0.8105, 0.5903], ["O", 0.9023, 0.6651, 0.2938], ["O", 0.0723, 0.4575, 0.3206], ["O", 0.6641, 0.3506, 0.5222], ["O", 0.1934, 0.7934, 0.6862], ["O", 0.4126, 0.0457, 0.8419], ["O", 0.5053, 0.8381, 0.7561], ["O", 0.1928, 0.0354, 0.8581], ["O", 0.1028, 0.7017, 0.3388], ["Si", 0.0199, 0.2805, 0.7312], ["B", 0.9798, 0.5913, 0.8341], ["O", 0.3438, 0.6527, 0.8045], ["B", 0.6238, 0.9191, 0.7284], ["O", 0.8787, 0.5555, 0.373], ["B", 0.8007, 0.8614, 0.7683], ["B", 0.0275, 0.3653, 0.2818], ["O", 0.6237, 0.2474, 0.894], ["O", 0.2596, 0.274, 0.8446], ["B", 0.1981, 0.6992, 0.6638], ["B", 0.9645, 0.6825, 0.2479], ["O", 0.6622, 0.9783, 0.5888], ["B", 0.3267, 0.0685, 0.7316], ["O", 0.2301, 1.0, 0.6079], ["O", 0.0796, 0.0814, 0.2075], ["Si", 0.857, 0.3433, 0.6534], ["O", 0.0792, 0.2766, 0.2762], ["O", 0.0728, 0.1316, 0.468], ["B", 0.3059, 0.4374, 0.7355], ["O", 0.976, 0.5745, 0.227], ["B", 0.8634, 0.7702, 0.5181], ["B", 0.3299, 0.6216, 0.4307], ["O", 0.6191, 0.007, 0.6938], ["Si", 0.919, 0.0377, 0.4912], ["O", 0.8035, 0.0869, 0.8402], ["O", 0.7817, 0.6306, 0.5057], ["O", 0.904, 0.5068, 0.6455], ["B", 0.2882, 0.034, 0.8246], ["O", 0.123, 0.6695, 0.8341], ["O", 0.2621, 0.085, 0.6912], ["Si", 0.5598, 0.1949, 0.5009], ["O", 0.025, 0.8047, 0.2222], ["O", 0.744, 0.9138, 0.7348], ["Si", 0.1816, 0.6101, 0.3443], ["O", 0.4363, 0.0939, 0.539], ["O", 0.8767, 0.8732, 0.487], ["Si", 0.3896, 0.4292, 0.3939], ["O", 0.0352, 0.1462, 0.7143], ["O", 0.7286, 0.7481, 0.2183], ["O", 0.2298, 0.5737, 0.2222], ["Si", 0.372, 0.3798, 0.5587], ["O", 0.8896, 0.9435, 0.8059], ["B", 0.6745, 0.0255, 0.47], ["O", 0.7947, 0.7355, 0.7612], ["O", 0.3678, 0.4328, 0.334], ["B", 0.8128, 0.6707, 0.8024], ["Si", 0.5712, 0.1233, 0.6859], ["O", 0.254, 0.0302, 0.7758], ["B", 0.3601, 0.159, 0.252], ["O", 0.5256, 0.4869, 0.5363], ["B", 0.8484, 0.7737, 0.606], ["O", 0.9188, 0.3451, 0.2512], ["O", 0.0417, 0.9951, 0.6508], ["O", 0.5592, 0.8948, 0.4654], ["O", 0.3888, 0.2664, 0.5925], ["O", 0.7091, 0.3544, 0.327], ["B", 0.1765, 0.019, 0.6516], ["O", 0.8046, 0.0505, 0.4571], ["O", 0.2647, 0.3096, 0.5126], ["O", 0.2552, 0.306, 0.4223], ["O", 0.4957, 0.2033, 0.2639], ["O", 0.1731, 0.3906, 0.7532], ["B", 0.7631, 0.4256, 0.3708], ["O", 0.6804, 0.1928, 0.8042], ["Si", 0.6769, 0.496, 0.5399], ["B", 0.9056, 0.0489, 0.8363], ["O", 0.9119, 0.6338, 0.8023], ["Si", 0.8253, 0.1029, 0.5941], ["O", 0.66, 0.1339, 0.4862], ["O", 0.465, 0.106, 0.731], ["O", 0.7015, 0.358, 0.4141], ["O", 0.5118, 0.3039, 0.8157], ["O", 0.4823, 0.7244, 0.6317], ["O", 0.7304, 0.7856, 0.6051], ["Si", 0.626, 0.3571, 0.2779], ["O", 0.9083, 0.4736, 0.8633], ["B", 0.4799, 0.7447, 0.7932], ["O", 0.9037, 0.2464, 0.7736], ["Si", 0.1064, 0.9651, 0.2381], ["O", 0.2173, 0.5975, 0.4016], ["O", 0.7247, 0.5104, 0.5975], ["O", 0.986, 0.3487, 0.6841], ["Si", 0.1326, 0.1744, 0.2604], ["Si", 0.5606, 0.1968, 0.8385], ["O", 0.3237, 0.6894, 0.3117], ["H", 0.6639, 0.6666, 0.2372], ["H", 0.1608, 0.6026, 0.2174], ["H", 0.465, 0.8879, 0.2325], ["H", 0.6827, 0.8033, 0.2171], ["H", 0.3727, 0.8621, 0.8826], ["H", 0.2076, 0.425, 0.8706], ["H", 0.9737, 0.4511, 0.8795], ["H", 0.7163, 0.3304, 0.8938]]}, "structure_after_r2scan": {"lattice_angstrom": [[11.0, 0.0, 0.0], [-5.5, 9.526, 0.0], [0.0, 0.0, 26.778]], "sites_fractional": [["Mo", 0.1544, 0.7149, 0.0494], ["S", 0.8206, 0.3797, 0.9912], ["S", 0.821, 0.3811, 0.1078], ["Mo", 0.3214, 0.0476, 0.0497], ["S", 0.9879, 0.7142, 0.9906], ["S", 0.9872, 0.7143, 0.1073], ["Mo", 0.1542, 0.2143, 0.0497], ["S", 0.8207, 0.8812, 0.9912], ["S", 0.8219, 0.8809, 0.108], ["Mo", 0.3214, 0.5476, 0.0497], ["S", 0.9875, 0.2142, 0.9913], ["S", 0.988, 0.2147, 0.1081], ["Mo", 0.4878, 0.8802, 0.05], ["S", 0.1545, 0.5478, 0.9916], ["S", 0.1545, 0.5483, 0.1078], ["Mo", 0.4874, 0.3809, 0.0498], ["S", 0.1551, 0.0482, 0.991], ["S", 0.1547, 0.0466, 0.1071], ["Mo", 0.6548, 0.7139, 0.0497], ["S", 0.3209, 0.381, 0.9913], ["S", 0.3205, 0.3805, 0.1083], ["Mo", 0.8214, 0.0478, 0.0499], ["S", 0.4884, 0.7139, 0.9915], ["S", 0.4883, 0.7133, 0.1082], ["Mo", 0.6538, 0.2136, 0.0498], ["S", 0.322, 0.8818, 0.9915], ["S", 0.3208, 0.8806, 0.1082], ["Mo", 0.8211, 0.5475, 0.0492], ["S", 0.487, 0.2147, 0.9918], ["S", 0.4874, 0.2142, 0.1084], ["Mo", 0.9878, 0.8807, 0.049], ["S", 0.6538, 0.5472, 0.9911], ["S", 0.655, 0.5471, 0.1078], ["Mo", 0.9876, 0.3806, 0.0497], ["S", 0.6543, 0.0466, 0.9919], ["S", 0.6544, 0.0473, 0.1084], ["O", 0.9158, 0.0753, 0.5514], ["O", 0.8368, 0.233, 0.6057], ["B", 0.6163, 0.6099, 0.8347], ["B", 0.1685, 0.1177, 0.8601], ["O", 0.3633, 0.4824, 0.698], ["B", 0.9571, 0.648, 0.3359], ["O", 0.4107, 0.5802, 0.4236], ["O", 0.4004, 0.3806, 0.7679], ["O", 0.9362, 0.7892, 0.5612], ["O", 0.2303, 0.5913, 0.6487], ["Si", 0.3582, 0.5541, 0.6466], ["B", 0.9896, 0.0494, 0.6713], ["B", 0.7997, 0.1497, 0.809], ["O", 0.3306, 0.4494, 0.6006], ["B", 0.4452, 0.4868, 0.298], ["Si", 0.4242, 0.3458, 0.8247], ["O", 0.7411, 0.6129, 0.8309], ["O", 0.5038, 0.4937, 0.8545], ["O", 0.3346, 0.733, 0.8913], ["O", 0.7187, 0.2546, 0.6896], ["O", 0.4721, 0.8073, 0.2299], ["Si", 0.3597, 0.666, 0.2586], ["O", 0.7172, 0.3952, 0.2353], ["O", 0.2953, 0.2573, 0.2624], ["O", 0.2613, 0.0283, 0.2419], ["B", 0.5593, 0.3333, 0.4247], ["O", 0.4748, 0.2195, 0.4539], ["B", 0.2031, 0.2466, 0.4725], ["O", 0.3627, 0.7181, 0.4766], ["O", 0.5141, 0.416, 0.4041], ["O", 0.4344, 0.571, 0.2627], ["O", 0.5056, 0.1004, 0.6326], ["Si", 0.2474, 0.6143, 0.8497], ["B", 0.8588, 0.4476, 0.2373], ["B", 0.8477, 0.5578, 0.6293], ["O", 0.0393, 0.103, 0.8702], ["O", 0.6044, 0.7205, 0.8159], ["O", 0.5576, 0.4668, 0.2931], ["B", 0.4892, 0.7733, 0.501], ["O", 0.0656, 0.0395, 0.294], ["O", 0.1602, 0.4588, 0.8741], ["O", 0.8778, 0.0476, 0.6494], ["O", 0.4989, 0.7212, 0.5463], ["Si", 0.3956, 0.1018, 0.5931], ["O", 0.8847, 0.6918, 0.6421], ["Si", 0.6023, 0.7875, 0.5944], ["O", 0.8956, 0.6672, 0.2948], ["O", 0.0717, 0.4672, 0.3256], ["O", 0.6688, 0.3332, 0.5198], ["O", 0.221, 0.7934, 0.6899], ["O", 0.4064, 0.0048, 0.8367], ["O", 0.503, 0.8081, 0.7578], ["O", 0.1971, 0.0104, 0.8582], ["O", 0.1005, 0.7128, 0.3392], ["Si", 0.0239, 0.2553, 0.7337], ["B", 0.9928, 0.5798, 0.8184], ["O", 0.3562, 0.6172, 0.808], ["B", 0.6208, 0.9042, 0.7324], ["O", 0.878, 0.5617, 0.374], ["B", 0.8122, 0.8641, 0.771], ["B", 0.0239, 0.3853, 0.2838], ["O", 0.6101, 0.1769, 0.8956], ["O", 0.2747, 0.2543, 0.8531], ["B", 0.2233, 0.6944, 0.6702], ["B", 0.9443, 0.6895, 0.2461], ["O", 0.6625, 0.9558, 0.5917], ["B", 0.3258, 0.0548, 0.7308], ["O", 0.2368, 0.9812, 0.6071], ["O", 0.0736, 0.0957, 0.2089], ["Si", 0.8619, 0.3245, 0.657], ["O", 0.0722, 0.2942, 0.2747], ["O", 0.085, 0.1182, 0.475], ["B", 0.3112, 0.4079, 0.7412], ["O", 0.9441, 0.5828, 0.2205], ["B", 0.8649, 0.7572, 0.5164], ["B", 0.33, 0.6398, 0.4341], ["O", 0.6066, 0.983, 0.6962], ["Si", 0.9264, 0.0294, 0.4942], ["O", 0.8186, 0.0784, 0.8474], ["O", 0.7836, 0.6173, 0.504], ["O", 0.9104, 0.4888, 0.6491], ["B", 0.2859, 0.006, 0.8226], ["O", 0.1359, 0.6486, 0.8228], ["O", 0.263, 0.0706, 0.6896], ["Si", 0.5564, 0.1814, 0.4968], ["O", 0.0059, 0.8181, 0.2242], ["O", 0.7503, 0.9233, 0.7431], ["Si", 0.1803, 0.6232, 0.3467], ["O", 0.443, 0.0801, 0.538], ["O", 0.8731, 0.8625, 0.4874], ["Si", 0.3783, 0.4337, 0.3984], ["O", 0.0404, 0.1232, 0.7146], ["O", 0.7165, 0.6986, 0.2174], ["O", 0.209, 0.577, 0.2307], ["Si", 0.3803, 0.3687, 0.5619], ["O", 0.9, 0.9346, 0.8105], ["B", 0.688, 0.0185, 0.4713], ["O", 0.8131, 0.7463, 0.7556], ["O", 0.3572, 0.4434, 0.339], ["B", 0.8337, 0.668, 0.7913], ["Si", 0.5715, 0.1076, 0.6871], ["O", 0.2511, 0.0139, 0.7745], ["B", 0.3462, 0.1641, 0.2581], ["O", 0.5353, 0.4737, 0.5402], ["B", 0.8558, 0.7563, 0.6033], ["O", 0.9141, 0.3703, 0.2555], ["O", 0.0458, 0.9792, 0.6474], ["O", 0.6067, 0.8791, 0.48], ["O", 0.392, 0.2482, 0.5927], ["O", 0.7009, 0.3592, 0.3306], ["B", 0.1807, 0.0032, 0.6496], ["O", 0.8272, 0.0696, 0.4614], ["O", 0.2726, 0.3114, 0.5156], ["O", 0.2444, 0.3064, 0.4262], ["O", 0.4802, 0.2048, 0.2712], ["O", 0.1767, 0.3619, 0.7569], ["B", 0.7591, 0.4344, 0.3732], ["O", 0.6772, 0.1518, 0.8032], ["Si", 0.6859, 0.4803, 0.5387], ["B", 0.9184, 0.0377, 0.8428], ["O", 0.9404, 0.6419, 0.7874], ["Si", 0.8251, 0.0805, 0.598], ["O", 0.636, 0.1072, 0.4731], ["O", 0.4657, 0.0984, 0.7309], ["O", 0.6966, 0.3719, 0.4174], ["O", 0.5177, 0.2711, 0.8211], ["O", 0.5007, 0.7043, 0.6412], ["O", 0.7343, 0.7631, 0.6004], ["Si", 0.6131, 0.3592, 0.2825], ["O", 0.908, 0.4557, 0.8423], ["B", 0.4879, 0.7163, 0.7946], ["O", 0.9071, 0.218, 0.7757], ["Si", 0.0924, 0.9763, 0.2411], ["O", 0.2202, 0.6203, 0.4046], ["O", 0.7438, 0.4917, 0.5945], ["O", 0.9906, 0.3273, 0.6873], ["Si", 0.1222, 0.1879, 0.2618], ["Si", 0.5572, 0.153, 0.8384], ["O", 0.3232, 0.6973, 0.3142], ["H", 0.6219, 0.6537, 0.2302], ["H", 0.196, 0.5845, 0.1953], ["H", 0.4557, 0.8853, 0.2284], ["H", 0.7274, 0.7797, 0.1997], ["H", 0.3576, 0.828, 0.8837], ["H", 0.1902, 0.3904, 0.8703], ["H", 0.9651, 0.4259, 0.8605], ["H", 0.6963, 0.2611, 0.9041]]}, "definitions": "The barrier for holes is the channel's valence edge less the insulator's, and that for electrons is the insulator's conduction edge less the channel's. By our own rule, the glass's valence edge passes over one filled level for every 20 anions, which in oxides usually puts it 0.2 to 0.7 eV under the highest, and with nitrogen can put it further. Its conduction edge passes over up to as many empty levels that are spread over fewer than ten atoms.", "notes_on_the_results": {"caveats": ["The barriers rest on the dipoles of the film's faces, which the potential and the assumed amount of hydrogen set, and the standard errors leave that out. The potential feels no long-range field, and nothing keeps a film unpolarised. So a stack's barriers are for the film's middle, between faces whose own can differ by up to 1 eV in the stacks that count. An insulator that is grown on a sheet may meet it quite differently, and its screening of the sheet's gap isn't included."]}, "run_times": ["r²SCAN and HSE06 on the channel in our DFT code, 2 runs (3 to 12 atoms): 8 to 30 s each on 16 vCPUs (AMD EPYC, Intel Xeon).", "melt, quench and vibrations of the glass with PET-MAD, 6 runs (127 atoms): 986 to 2,256 s each on 4 vCPUs (AMD EPYC, Intel Xeon).", "r²SCAN relaxation of the glass in our DFT code, 6 runs (127 atoms): 187 to 671 s each on 16 vCPUs (AMD EPYC).", "levels of the glass in our DFT code, once with HSE06 and twice with dielectric-dependent PBE0, 6 runs (127 atoms): 265 to 367 s each on 16 vCPUs (AMD EPYC, Intel Xeon).", "melt and quench of the film with PET-MAD, 16 runs (147 atoms): 2,147 to 4,354 s each on 4 vCPUs (AMD EPYC).", "relaxation of the sheet on the film with PET-MAD and D3, 16 runs (183 atoms): 515 to 844 s each on 4 vCPUs (AMD EPYC).", "r²SCAN+rVV10 relaxation of the stack in our DFT code, 16 runs (183 atoms): 61 to 147 s each on 16 vCPUs (AMD EPYC, Intel Xeon)."]}